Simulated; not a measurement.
{"formula": "Sn5GeCl12", "space_group": "C2/m", "property": "orbital make-up of the electronic states", "method": {"name": "r²SCAN+rVV10, with Löwdin's projections of the states", "program": "our DFT code", "known_error": "In our tests on 61 crystals, our DFT code and VASP agreed within 0.05 eV on a centre and 1 point on a share nine times in ten, but another choice of orbitals often changes a share by 10 to 60% of itself, and typically moves a centre by 0.1 eV, or by 0.3 for an early metal's d and 0.7 for a metal's p."}, "notes": ["Our DFT code projects the states on free atoms' orbitals, made orthogonal by Löwdin's method, and our own script averages over energy, so counts and shares are approximate.", "A shell's centre is the mean energy of the middle 80% of its filled states, over all its element's atoms, and its marks are the means around their 10% and 90% points. Its count includes its share of the bonds, so a formally empty shell has one too.", "Energies are from the valence-band top, and states are counted down to −17 eV. A shell may have gaps between its marks, so its centre is a mean and needn't be a level. Weight in a distant band can pull a mark far out, and the centre too.", "The shares of the highest filled and the lowest empty state are means over any states that are degenerate with them. Those within 0.3 eV can differ, since a flatter band nearby can outweigh that state.", "The rest of the states lies in shells that aren't named, such as most elements' outer s, or in no orbital, as between the atoms.", "These states are calculated without spin–orbit coupling, which would split Sn 5p.", "The remaining notes are on the crystal's structure and ground state.", "The gap of a halide in r²SCAN+rVV10 is typically 25 to 35% too narrow, by our tests."], "structure": {"cell": {"a": 7.258, "b": 12.571, "c": 11.57, "beta": 102.08}, "sites": [["Sn", "2a", 0, 0, 0], ["Sn", "4g", 0, 0.3329, 0], ["Sn", "4h", 0, 0.1667, 0.5], ["Ge", "2d", 0, 0.5, 0.5], ["Cl", "4i", 0.2261, 0, 0.6257], ["Cl", "4i", 0.3797, 0, 0.1301], ["Cl", "8j", 0.2, 0.3423, 0.6264], ["Cl", "8j", 0.1231, 0.1651, 0.8646]], "relaxed_in": "r²SCAN+rVV10", "starting_structure": "a calculated one from the Alexandria database"}, "values": {"filled_shells": {"Sn 5s": {"electrons_per_atom": 2.0, "centre_eV": -4.51, "lower_mark_eV": -7.1, "upper_mark_eV": -0.2}, "Sn 5p": {"electrons_per_atom": 1.3, "centre_eV": null, "lower_mark_eV": null, "upper_mark_eV": -2.7}, "Ge 4s": {"electrons_per_atom": 2.0, "centre_eV": -5.8, "lower_mark_eV": -8.6, "upper_mark_eV": -0.4}, "Ge 4p": {"electrons_per_atom": 1.4, "centre_eV": null, "lower_mark_eV": null, "upper_mark_eV": -2.7}, "Cl 3p": {"electrons_per_atom": 5.4, "centre_eV": -2.64, "lower_mark_eV": -4.5, "upper_mark_eV": -0.9}}, "shares_within_0.3_eV_of_the_valence_band_top_percent": {"Cl 3p": 66, "Sn 5s": 30, "Ge 4s": 2, "the rest": 1}, "shares_within_0.3_eV_of_the_conduction_band_bottom_percent": {"Sn 5p": 68, "Ge 4p": 15, "Cl 3p": 3, "the rest": 13}, "shares_of_the_highest_filled_state_percent": {"Cl 3p": 67, "Sn 5s": 32}, "shares_of_the_lowest_empty_state_percent": {"Sn 5p": 66, "Ge 4p": 18, "Cl 3p": 1, "the rest": 16}}, "ground_state": {"method": "r²SCAN+rVV10", "program": "our DFT code", "energy_above_hull_meV_per_atom": 101, "magnetic_order": "none"}, "notes_on_the_results": {"notes": ["Part of Sn 5p lies far down, among the s bands, which pull its lower mark down to −14.9 eV, and can pull its centre too, which comes out at −4.99 eV, so neither is given as a value.", "Part of Ge 4p lies far down, among the s bands, which pull its lower mark down to −14.9 eV, and can pull its centre too, which comes out at −4.97 eV, so neither is given as a value."]}, "run_times": {"this_property": ["Our DFT code, r²SCAN+rVV10 single point with density of states (18 atoms, 48 k-points, 405-point k-mesh for the density of states): 62 s on 16 vCPUs (Intel Xeon)."]}}